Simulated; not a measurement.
{"formula": "Ca7H12Cl2", "space_group": "P-6", "property": "large polarons", "method": {"name": "r²SCAN, by Fröhlich's model and Feynman's solution of it, from the band masses, the Born charges and the vibrations at Γ", "program": "dft", "known_error": "In our tests on six simple semiconductors and halides, the electrons' coupling lay within 20% of the value that follows from measurements in five (listed by Devreese, arXiv:cond-mat/0004497) and was half of it in CuCl (whose measured phonon we took from memory), and holes, edges of d or f bands and compounds of Pb, Bi or Po weren't tested."}, "notes": ["Masses are in electron masses, at the polar phonons' energy from each band edge, and α is the Fröhlich coupling. The model leaves out short-range forces, which can trap a carrier whatever its α.", "Here k is in the reciprocal vectors of the cell that is given.", "The remaining notes are on the crystal's structure and ground state.", "The gap in r²SCAN is typically 20 to 30% too narrow, by our tests."], "structure": {"cell": {"a": 9.296, "c": 3.664}, "sites": [["Ca", "1a", 0, 0, 0], ["Ca", "3j", 0.4112, 0.1054, 0], ["Ca", "3k", 0.1149, 0.7181, 0.5], ["H", "3j", 0.1174, 0.2752, 0], ["H", "3j", 0.4232, 0.3647, 0], ["H", "3k", 0.0476, 0.4386, 0.5], ["H", "3k", 0.2152, 0.1144, 0.5], ["Cl", "1c", "1/3", "2/3", 0], ["Cl", "1f", "2/3", "1/3", 0.5]], "relaxed_in": "r²SCAN", "starting_structure": "a calculated one from the Materials Project"}, "values": {"electron_frohlich_coupling": 4.6, "electron_polaron_binding_meV": null, "electron_polaron_mass_m_e": null, "hole_frohlich_coupling": null, "hole_polaron_binding_meV": null, "hole_polaron_mass_m_e": null, "mean_longitudinal_polar_phonon_meV": 95}, "ground_state": {"method": "r²SCAN", "program": "dft", "energy_above_hull_meV_per_atom": 0, "magnetic_order": "none"}, "notes_on_the_results": {"notes": ["ε∞ is 3.93 and ε₀ is 10.2, and 1/ε∞ − 1/ε₀, as a mean over directions, is 0.157. The longitudinal polar modes that screen most lie between 24 and 143 meV. One mean stands for them only roughly.", "Electrons, at H: the conductivity mass is 5.5, and α uses ⟨√m⟩² = 5.4. Summed over the polar modes, α is 4.60, and with a mean phonon of 95 meV the length √(ħ/2mω) is 2.7 Å. The polaron is bound by 466 meV, and its mass is 19. By direction and band, the masses run from about 1.7 to 7.4 or more, so one mass stands for them only roughly. The polaron's binding and mass count as no value, and α is rough, since the length is too short for a model that treats the crystal as a continuum. The conductivity mass and the polaron's mass are unsure, since they depend on how the band is interpolated and averaged between the calculated directions. Another valley at a point near k = (0.11, 0.13, 0), 0.06 eV further from the gap, is left out.", "Holes, at M: the conductivity mass is 5.3, and α uses ⟨√m⟩² = 8.9. Summed over the polar modes, α is 5.90, and with a mean phonon of 95 meV the length √(ħ/2mω) is 2.1 Å. The polaron is bound by 622 meV, and its mass is 120. With the band's anisotropy, the coupling adds to the polaron's mass, to first order, as α = 10.24 would in a round band. By direction and band, the masses run from about 2.1 to 92 or more, so one mass stands for them only roughly. The polaron's binding and mass are unsure, since so strongly coupled a carrier may well trap itself and hop, which a large polaron's model doesn't describe. None of these numbers for the holes counts as a value, since in some directions their band turns back short of the energy at which its mass is fitted, so that the fitted masses jump from one direction to the next.", "Each band within 0.12 eV of an edge is calculated out to 0.4 Å⁻¹ from it, and interpolated smoothly between the calculated directions. The conductivity mass is from the carriers' mean squared speed in those bands, by Boltzmann's weights. Their kT is set to two fifths of the phonons' energy, so that a parabolic band's current would be carried at that energy.", "For the coupling and the range of masses, a band is taken as a parabola in each direction, which understates α and the polaron's mass where it flattens further out. Where it doesn't reach the phonons' energy, the parabola is fitted where it comes nearest to that, and is rough. In the coupling, a split-off band counts by its Boltzmann factor at 300 K, or is left out if it's over 0.04 eV away and flat in some direction. A polaron's mass is the conductivity mass times the factor that Feynman's whole solution gives for the ellipsoid that best fits its band."]}, "run_times": {"this_property": ["r²SCAN DFPT Γ-point phonons, permittivity and Born charges with their ground state (21 atoms, 63 k-points, further k-points of its own for the field's response): 29 s on 16 vCPUs (AMD EPYC).", "r²SCAN single point with band energies, 2 runs (21 atoms, 63 k-points): 13 s (bands at 71 k-points) and 13 s (bands at 91 k-points) on 16 vCPUs (AMD EPYC).", "r²SCAN single point with band energies, 4 runs (21 atoms, 63 k-points): from 8 s (bands at 1 k-point) to 13 s (bands at 14 k-points) on 4 vCPUs (AMD EPYC), summing to 40 s.", "Together these used 17 vCPU-minutes."]}}